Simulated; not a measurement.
{"formula": "BaMg9Pt2", "space_group": "I4_1/amd", "property": "relaxed structure and formation energy", "method": {"name": "r²SCAN", "program": "dft", "known_error": "On alloys and other crystals with few anions or none in our tests, it missed measured formation enthalpies by 0.05 eV per atom and volumes by 1.5% on average. Its competing phases and elements may have used any of our builds. Put on one zero, their energies agreed within 0.13 meV per atom in nine of ten, but about one magnetic run in fifty ended in another state."}, "notes": ["A learned potential took the relaxation's first steps, and DFT finished it. No distortion of lower symmetry was looked for, except any that an order of spins or orbitals brings, so the crystal may be unstable against one.", "The values with spin–orbit coupling rest on a further run, with no atom moved. All the others leave it out.", "The hull is built from a list of measured and predicted phases of these elements, in the same method. Most of those were relaxed by a learned potential and then loosely by DFT, which in a few left the potential's cell as it was.", "In our tests the cohesive energies of 22 transition metals missed by 0.4 eV per atom on average, and a compound carries its elements' errors in proportion.", "The states at the Fermi level are averaged over about 0.1 eV.", "A label such as Mg1 counts that element's sites, in the structure's order.", "The formation energy is relative to bcc Ba, hcp Mg and fcc Pt.", "Our list of phases has no other structure of this formula, so none was compared."], "structure": {"origin_choice": 2, "cell": {"a": 11.749, "c": 7.767}, "sites": [["Ba", "4a", 0, 0.75, 0.125], ["Mg", "4b", 0, 0.25, 0.375], ["Mg", "32i", 0.1237, 0.0507, 0.2012], ["Pt", "8d", 0, 0, 0.5]], "relaxed_in": "r²SCAN", "before_relaxation": {"source": "a calculated one from the Alexandria database", "space_group": "I4_1/amd", "origin_choice": 2, "cell": {"a": 11.788, "c": 7.804}, "sites": [["Ba", "4a", 0, 0.75, 0.125], ["Mg", "4b", 0, 0.25, 0.375], ["Mg", "32i", 0.1236, 0.0508, 0.1994], ["Pt", "8d", 0, 0, 0.5]]}}, "values": {"formation_energy_eV_per_atom": -0.42, "energy_above_hull_meV_per_atom": 23, "cohesive_energy_eV_per_atom": 2.82, "band_gap_eV": 0.0, "states_at_fermi_level_per_eV_per_atom": 0.6, "unenhanced_sommerfeld_coefficient_mJ_per_K2_per_mol_of_atoms": 1.42, "density_g_per_cm3": 4.62, "volume_Å3_per_atom": 22.34, "magnetic_order": "none", "formation_energy_with_spin_orbit_eV_per_atom": -0.41, "band_gap_with_spin_orbit_eV": 0.0, "states_at_fermi_level_with_spin_orbit_per_eV_per_atom": 0.57, "dimensions_of_bonding": 3, "is_polar": false, "nearest_neighbours_Å": {"Mg–Pt": 2.8, "Mg–Mg": 2.91, "Ba–Mg": 3.74}, "neighbours": {"Ba": "18 Mg (8 at 3.74, 8 at 3.87 and 2 at 3.88 Å) and 4 Pt at 4.14 Å", "Mg1": "8 Mg at 3.07 Å, 4 Pt at 3.09 Å and 2 Ba at 3.88 Å", "Mg2": "2 Pt at 2.80 Å, 8 Mg at 2.91 to 3.35 Å and 2 Ba at 3.74 and 3.87 Å", "Pt": "10 Mg (8 at 2.80 and 2 at 3.09 Å) and 2 Ba at 4.14 Å"}, "lowest_mixture_of_other_formulas": [{"formula": "Mg3Pt", "space_group": "P6_3cm", "share_of_atoms": 0.667, "formation_energy_eV_per_atom": -0.62, "structure_is_from": "the Materials Project"}, {"formula": "Ba6Mg23", "space_group": "Fm-3m", "share_of_atoms": 0.22, "formation_energy_eV_per_atom": -0.084, "structure_is_from": "the Materials Project"}, {"formula": "BaMg2", "space_group": "P6_3/mmc", "share_of_atoms": 0.114, "formation_energy_eV_per_atom": -0.097, "structure_is_from": "the Materials Project"}], "energy_above_that_mixture_meV_per_atom": 23}, "notes_on_the_results": {"notes": ["The relaxed crystal is itself among the listed phases, one from Alexandria.", "No moments survive from a start with parallel spins."]}, "run_times": {"relaxation_and_ground_state": ["The learned potential PET-MAD, first guess at the structure, which DFT may not use (24 atoms): 17 s on 4 vCPUs (AMD EPYC).", "r²SCAN single point, 2 runs (24 atoms): 22 s (81 k-points, light settings) and 39 s (3×3×3 k-mesh, spin-polarised) on 4 vCPUs (Intel Xeon).", "r²SCAN single point, 2 runs (24 atoms): 11 s (81 k-points, spin-polarised, light settings) and 12 s (180 k-points) on 16 vCPUs (AMD EPYC).", "r²SCAN relaxation (24 atoms, 96 k-points, 4 steps): 13 s on 16 vCPUs (AMD EPYC).", "r²SCAN single point with band energies (24 atoms, 96 k-points, bands at 51 k-points): 16 s on 16 vCPUs (AMD EPYC).", "r²SCAN single point with density of states (24 atoms, 45 k-points, 360-point k-mesh for the density of states): 20 s on 16 vCPUs (Intel Xeon).", "r²SCAN+SOC single point with density of states (24 atoms, 45 k-points, 360-point k-mesh for the density of states): 52 s on 16 vCPUs (AMD EPYC).", "Together these used 38 vCPU-minutes."]}}